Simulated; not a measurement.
{"material": "amorphous SiO₂/largely crystalline HfO₂ with an oxide layer of 75% Nb and 25% Mg", "family": "dipole layers between amorphous silica and largely crystalline hafnia", "design": {"dopant": "Mg", "codopant": "Nb", "share": 75}, "added_cations_1e14_per_cm2": {"Mg": 1.81, "Nb": 5.44}, "method": "Learned potentials made this structure. NEP89 quenched the two films, and PET-MAD relaxed them, and then, with every mass set to 25 u, melted the middle of the stack at 5000 K, held it at 3200 K for 4.5 ps, cooled it to 1400 K in 9 ps and then to 100 K, and relaxed it. r²SCAN at 500 eV (PAW, Γ point, dipole correction) then relaxed it for up to 12 steps, towards 0.12 eV/Å. Atoms tagged 0 stayed where the potentials put them, and those tagged 2 moved as one body. The undoped stacks' and crystalline oxides' values were calculated beforehand in the DFT code, with the same PAW files. A threshold shift is the vacuum step of a blank, which is the same stack with a layer of HfO₂, less this stack's.", "check_against_measurements": "This method missed its check: for six elements, differences between mean shifts were 0.32 V off, where 0.25 was allowed and predicting no change gives 0.44. That supports a large change's direction, and not its size. The other quantities are unchecked. No measured shift was compared for Nb.", "limits": "There is no silicon channel, gate metal or fixed charge, and the layer was put at the interface by hand. The potentials have no explicit long-range electrostatics. PET-MAD's energies favour large dipoles more than r²SCAN's do, so it probably exaggerates differences between layers. The slab's free faces can set its gap. The melt's height is fixed by an assumed volume for each oxide, which the added thickness mostly repeats.", "note": "This is one small glass. Its step scatters from glass to glass by 0.6 to 1.2 V, depending on the layer, so only the mean of many is a prediction. A state's shares are as the DFT code divides it among the atoms, and another division would give other shares.", "zero_of_the_shifts": "The blank only adds HfO₂ to HfO₂, which should shift nothing, yet its vacuum step lies 0.26 ± 0.05 V from that of the stack with no layer, for an unknown cause. So the zero of these shifts is unsure by about that much, and those from the blank were mostly more negative than the measured ones. This layer's mean shift is negative from the blank and positive from the stack with no layer, so the calculation doesn't show which way it moves a threshold.", "threshold_shift_of_all_cells_V": {"mean": -0.23, "standard_error": 0.07, "cells": 128, "mean_from_the_stack_with_no_layer": 0.035}, "r2SCAN": {"vacuum_step_hafnia_less_silica_eV": -1.107, "slab_gap_eV": 2.864, "highest_filled_state_shares": {"Si": 0.0, "O": 0.96, "Hf": 0.04, "Nb": 0.0, "Mg": 0.0}, "lowest_empty_state_shares": {"Si": 0.0, "O": 0.31, "Hf": 0.04, "Nb": 0.64, "Mg": 0.0}, "threshold_shift_V": -0.825, "largest_force_left_eV_per_angstrom": 0.101, "dopants": {"Mg": {"effective_coordination_number": 3.75, "oxygen_bond_angstrom": 1.958, "share_of_its_oxygens_on_Si": 0.29, "share_of_its_oxygens_on_Hf": 0.71}, "Nb": {"effective_coordination_number": 4.85, "oxygen_bond_angstrom": 1.933, "share_of_its_oxygens_on_Si": 0.15, "share_of_its_oxygens_on_Hf": 0.74}}, "Si_O_Si_bridges": 44, "oxygens_on_one_Si": 8, "O_O_bonds": 0}, "structure_from_the_learned_potentials": {"cell_angstrom": [10.5, 10.5, 29.0], "elements": "Si O O O O Si Si O O O Si O Si O O Si Si O Si Si O O O O O O O Si O O Si O O O O O O O Si O Si Si O O Si O Si O O O O Si O O O O Si O O O Si O O Si O O Si O O Si Si Si O Hf Hf O O O O O O O O Hf O Hf O O O O O Hf O Hf O Hf O O O O O Hf Hf O O Hf Hf O O O O O Hf Hf O O O O Hf Hf O O O O Hf Hf O O O O Hf Hf O O Hf Hf O Hf Hf O O O Hf O O O O O O Nb Mg O O O O O Mg O Nb O Nb Nb O O Nb O O Nb O", "tags": "0000010110110111001010101011001011000011011001010110110111100001101001002212221211111122212121211221211122121112221111221221121112222221122122111111111111111111111111111", "positions_angstrom": [[2.89, 8.423, 5.626], [7.888, 6.806, 5.974], [8.286, 2.009, 6.953], [9.665, 8.575, 5.478], [4.387, 8.602, 5.051], [6.126, 7.389, 13.462], [6.776, 9.222, 8.508], [4.028, 3.161, 9.716], [2.589, 6.232, 14.956], [8.072, 8.752, 7.644], [8.206, 10.327, 10.785], [0.614, 4.598, 12.804], [1.938, 3.24, 6.693], [4.707, 0.586, 12.325], [6.423, 7.086, 11.938], [9.221, 5.124, 9.68], [1.843, 8.073, 8.167], [3.144, 2.26, 6.214], [7.39, 7.42, 10.692], [1.388, 6.0, 6.168], [6.117, 2.125, 10.528], [4.971, 0.527, 5.461], [0.523, 8.561, 15.168], [1.742, 9.541, 5.269], [8.046, 5.954, 10.452], [8.966, 5.626, 8.162], [0.062, 5.69, 10.363], [7.241, 2.939, 14.474], [0.643, 9.047, 7.626], [0.4, 2.81, 6.389], [10.219, 2.041, 9.89], [2.182, 4.626, 5.93], [6.428, 7.972, 9.495], [4.178, 1.468, 15.791], [7.006, 9.18, 5.216], [5.868, 2.868, 5.905], [1.496, 6.551, 7.699], [10.315, 5.756, 5.87], [2.099, 8.372, 11.383], [7.301, 10.461, 9.412], [8.16, 8.385, 6.049], [6.085, 1.413, 11.999], [7.291, 0.334, 12.02], [10.125, 0.452, 5.998], [8.85, 5.644, 6.539], [1.253, 2.357, 10.402], [0.329, 9.528, 6.088], [2.12, 8.176, 9.746], [4.987, 1.571, 7.965], [9.35, 3.464, 9.801], [1.638, 6.921, 12.057], [9.874, 1.693, 6.97], [9.454, 0.891, 10.775], [3.642, 8.66, 11.935], [2.157, 7.042, 5.191], [5.659, 8.962, 13.615], [4.297, 9.658, 13.034], [2.372, 4.687, 10.783], [8.429, 8.696, 10.979], [5.635, 9.435, 7.381], [4.702, 1.822, 6.372], [6.578, 3.609, 8.267], [3.113, 8.473, 7.243], [1.155, 5.452, 11.539], [6.839, 2.568, 18.582], [1.97, 3.516, 8.278], [2.423, 3.396, 9.818], [10.328, 1.296, 8.455], [8.047, 4.34, 6.075], [5.458, 2.642, 9.125], [7.188, 3.207, 6.797], [5.518, 9.542, 5.767], [3.474, 2.141, 22.122], [10.474, 0.67, 23.515], [1.627, 7.524, 18.554], [6.97, 2.14, 22.126], [5.219, 4.628, 23.891], [5.225, 7.069, 23.942], [2.084, 5.897, 19.611], [5.226, 9.877, 23.888], [1.398, 3.082, 15.808], [9.984, 1.324, 17.09], [8.926, 8.812, 20.307], [3.412, 10.06, 19.658], [0.035, 0.729, 14.41], [0.253, 4.732, 19.887], [10.471, 4.668, 21.934], [10.468, 7.392, 22.129], [10.479, 9.919, 21.93], [9.181, 1.13, 19.652], [1.726, 9.874, 23.886], [5.443, 7.209, 18.665], [3.471, 4.669, 21.936], [3.584, 4.472, 19.724], [10.472, 2.143, 22.128], [6.67, 4.432, 19.728], [8.393, 4.392, 17.141], [3.472, 7.389, 22.132], [8.72, 4.628, 23.89], [10.238, 6.535, 19.225], [6.976, 7.387, 22.123], [0.293, 3.068, 14.09], [8.699, 7.714, 18.697], [1.733, 8.82, 20.225], [1.726, 1.816, 23.938], [3.475, 0.67, 23.513], [5.234, 2.599, 17.277], [8.718, 7.072, 23.949], [6.927, 8.627, 18.07], [3.097, 3.037, 18.054], [8.75, 3.853, 20.021], [3.478, 9.914, 21.931], [6.972, 5.922, 23.518], [8.72, 3.258, 22.417], [4.387, 0.651, 18.119], [8.657, 7.284, 16.637], [4.809, 8.664, 19.953], [4.98, 6.463, 14.125], [6.971, 0.672, 23.517], [8.722, 8.508, 22.414], [7.437, 7.336, 14.423], [1.72, 4.624, 23.89], [8.726, 9.881, 23.882], [1.756, 0.438, 16.498], [8.801, 2.496, 18.327], [1.721, 8.505, 22.414], [1.92, 2.202, 13.356], [1.615, 0.843, 19.161], [5.099, 3.269, 20.381], [5.22, 1.821, 23.944], [5.221, 3.26, 22.417], [5.225, 8.506, 22.415], [1.716, 7.066, 23.944], [6.973, 9.918, 21.933], [10.467, 5.92, 23.52], [7.021, 8.569, 16.057], [1.807, 3.508, 20.369], [1.723, 3.258, 22.414], [3.469, 5.92, 23.522], [7.073, 4.585, 14.611], [8.72, 1.82, 23.944], [6.973, 4.665, 21.935], [10.432, 10.183, 19.849], [8.813, 2.72, 14.182], [9.887, 5.422, 14.95], [5.24, 4.47, 18.113], [1.202, 9.561, 11.885], [7.304, 6.294, 19.131], [3.697, 6.646, 17.54], [3.665, 10.267, 16.403], [1.598, 0.284, 13.245], [4.328, 4.051, 15.68], [0.227, 3.422, 18.295], [5.044, 9.051, 16.192], [10.428, 9.012, 18.103], [8.427, 9.954, 15.826], [3.175, 2.741, 14.711], [6.129, 6.524, 16.542], [0.827, 6.711, 15.202], [6.296, 2.47, 13.215], [4.378, 5.878, 15.855], [10.258, 10.286, 15.928], [3.248, 9.976, 14.264], [0.937, 6.502, 16.959], [1.517, 2.154, 17.597], [2.894, 9.082, 17.934], [5.025, 5.898, 20.119], [8.144, 5.579, 15.822], [6.71, 2.341, 15.889]]}, "structure_after_r2SCAN": {"cell_angstrom": [10.5, 10.5, 29.0], "elements": "Si O O O O Si Si O O O Si O Si O O Si Si O Si Si O O O O O O O Si O O Si O O O O O O O Si O Si Si O O Si O Si O O O O Si O O O O Si O O O Si O O Si O O Si O O Si Si Si O Hf Hf O O O O O O O O Hf O Hf O O O O O Hf O Hf O Hf O O O O O Hf Hf O O Hf Hf O O O O O Hf Hf O O O O Hf Hf O O O O Hf Hf O O O O Hf Hf O O Hf Hf O Hf Hf O O O Hf O O O O O O Nb Mg O O O O O Mg O Nb O Nb Nb O O Nb O O Nb O", "tags": "0000010110110111001010101011001011000011011001010110110111100001101001002212221211111122212121211221211122121112221111221221121112222221122122111111111111111111111111111", "positions_angstrom": [[2.89, 8.423, 5.626], [7.888, 6.806, 5.974], [8.286, 2.009, 6.953], [9.665, 8.575, 5.478], [4.387, 8.602, 5.051], [5.912, 7.495, 13.296], [6.776, 9.222, 8.508], [4.027, 3.145, 9.731], [2.507, 6.567, 14.869], [8.072, 8.752, 7.644], [8.169, 10.374, 10.805], [0.545, 4.722, 12.617], [1.938, 3.24, 6.693], [4.7, 0.75, 12.228], [6.24, 7.161, 11.793], [9.239, 5.178, 9.679], [1.843, 8.073, 8.167], [3.144, 2.26, 6.214], [7.362, 7.444, 10.668], [1.388, 6.0, 6.168], [6.178, 2.214, 10.505], [4.971, 0.527, 5.461], [0.509, 9.032, 14.908], [1.742, 9.541, 5.269], [8.078, 5.996, 10.497], [8.966, 5.626, 8.162], [0.1, 5.832, 10.23], [7.191, 3.285, 14.384], [0.643, 9.047, 7.626], [0.4, 2.81, 6.389], [10.218, 2.071, 9.879], [2.182, 4.626, 5.93], [6.438, 7.938, 9.428], [4.203, 1.82, 15.457], [7.006, 9.18, 5.216], [5.868, 2.868, 5.905], [1.496, 6.551, 7.699], [10.315, 5.756, 5.87], [2.07, 8.469, 11.324], [7.258, 10.464, 9.432], [8.16, 8.385, 6.049], [6.107, 1.549, 11.989], [7.279, 0.429, 12.044], [10.125, 0.452, 5.998], [8.85, 5.644, 6.539], [1.251, 2.384, 10.392], [0.329, 9.528, 6.088], [2.151, 8.192, 9.722], [4.987, 1.571, 7.965], [9.39, 3.523, 9.827], [1.635, 7.021, 12.016], [9.874, 1.693, 6.97], [9.418, 0.944, 10.766], [3.6, 8.824, 11.855], [2.157, 7.042, 5.191], [5.528, 9.11, 13.561], [4.207, 9.867, 12.93], [2.384, 4.765, 10.705], [8.359, 8.738, 11.022], [5.635, 9.435, 7.381], [4.702, 1.822, 6.372], [6.578, 3.609, 8.267], [3.113, 8.473, 7.243], [1.167, 5.573, 11.415], [6.535, 3.178, 18.363], [1.97, 3.516, 8.278], [2.428, 3.418, 9.813], [10.328, 1.296, 8.455], [8.047, 4.34, 6.075], [5.46, 2.658, 9.113], [7.188, 3.207, 6.797], [5.518, 9.542, 5.767], [3.165, 2.771, 21.724], [10.164, 1.301, 23.117], [1.36, 8.054, 18.241], [6.66, 2.771, 21.728], [4.91, 5.258, 23.494], [4.915, 7.699, 23.544], [1.738, 6.521, 19.401], [4.916, 10.508, 23.49], [1.316, 3.525, 15.47], [9.751, 1.829, 16.636], [8.64, 9.429, 19.902], [3.111, 10.653, 19.359], [-0.135, 1.024, 14.059], [-0.096, 5.274, 19.489], [10.161, 5.299, 21.536], [10.159, 8.022, 21.731], [10.17, 10.55, 21.532], [8.894, 1.736, 19.148], [1.417, 10.505, 23.488], [5.184, 7.904, 18.341], [3.162, 5.299, 21.538], [3.272, 5.154, 19.324], [10.162, 2.773, 21.73], [6.414, 5.06, 19.373], [8.199, 5.009, 16.9], [3.163, 8.02, 21.734], [8.41, 5.258, 23.492], [9.949, 7.107, 18.856], [6.667, 8.018, 21.725], [0.251, 3.173, 13.832], [8.427, 8.285, 18.32], [1.408, 9.423, 19.862], [1.417, 2.447, 23.54], [3.165, 1.301, 23.115], [4.995, 3.056, 17.034], [8.409, 7.703, 23.551], [6.722, 9.249, 17.66], [2.841, 3.623, 17.72], [8.459, 4.43, 19.654], [3.169, 10.545, 21.533], [6.663, 6.552, 23.121], [8.411, 3.888, 22.019], [4.086, 1.231, 17.866], [8.411, 7.793, 16.296], [4.582, 9.31, 19.671], [4.781, 6.617, 13.975], [6.662, 1.303, 23.119], [8.412, 9.138, 22.016], [7.288, 7.564, 14.156], [1.41, 5.255, 23.492], [8.417, 10.511, 23.484], [1.584, 0.972, 16.187], [8.434, 3.043, 17.763], [1.412, 9.136, 22.016], [1.912, 2.328, 13.128], [1.35, 1.412, 18.831], [4.767, 3.94, 19.971], [4.91, 2.451, 23.546], [4.912, 3.89, 22.019], [4.916, 9.136, 22.017], [1.406, 7.697, 23.546], [6.663, 10.548, 21.536], [10.158, 6.551, 23.122], [6.76, 9.011, 15.653], [1.5, 4.11, 19.957], [1.413, 3.889, 22.016], [3.16, 6.55, 23.124], [6.939, 4.917, 14.41], [8.411, 2.451, 23.546], [6.664, 5.296, 21.537], [10.11, 10.793, 19.463], [8.75, 3.124, 14.066], [9.779, 5.992, 14.568], [4.987, 5.049, 17.612], [1.12, 9.635, 11.757], [7.022, 6.941, 18.813], [3.408, 7.071, 17.391], [3.444, 10.741, 16.131], [1.459, 0.438, 13.064], [4.245, 4.318, 15.39], [-0.083, 3.926, 17.883], [4.804, 9.502, 16.063], [10.161, 9.624, 17.668], [8.226, 10.359, 15.403], [3.146, 3.076, 14.376], [5.867, 7.093, 16.298], [0.782, 7.176, 14.894], [6.262, 2.623, 13.194], [4.25, 6.141, 15.817], [10.029, 10.684, 15.671], [3.115, 10.23, 14.088], [0.692, 6.988, 16.662], [1.272, 2.699, 17.301], [2.679, 9.582, 17.661], [4.771, 6.512, 19.713], [8.096, 6.073, 15.43], [6.804, 2.743, 15.888]]}, "run_times": ["melt and quench of 2 cells with the learned potential PET-MAD, 64 runs (169 atoms): 3,470 to 7,090 s each on 4 vCPUs (AMD EPYC, Intel Xeon).", "r²SCAN relaxation, 128 runs (169 atoms): 114 to 1,054 s each on 16 vCPUs (AMD EPYC, Intel Xeon).", "HSE06 single point, 4 runs (169 atoms): 475 to 845 s each on 16 vCPUs (AMD EPYC, Intel Xeon)."]}